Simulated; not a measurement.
{"formula": "K3CoO3", "space_group": "P6_3/m", "property": "relaxed structure and formation energy", "method": {"name": "r²SCAN+U (U = 2.3 eV on Co)", "program": "dft", "known_error": "On oxides and halides with a U in our tests, it missed measured formation enthalpies by 0.03 eV per atom and volumes by 1% on average. Its competing phases and elements may have used any of our builds. Put on one zero, their energies agreed within 0.13 meV per atom in nine of ten, but about one magnetic run in fifty ended in another state."}, "notes": ["A learned potential took the relaxation's first steps, and DFT finished it. No distortion of lower symmetry was looked for, except any that an order of spins or orbitals brings, so the crystal may be unstable against one.", "The hull is built from a list of measured and predicted phases of these elements, in the same method. Most of those were relaxed by a learned potential and then loosely by DFT, which in a few left the potential's cell as it was.", "The energies of the metals with a U, and of O₂, F₂ and Cl₂, each have a shift that is fitted to measured formation enthalpies.", "The formation energy is relative to bcc K, Co's fitted energy and O₂'s fitted energy.", "In our tests on oxides, the gap in r²SCAN with a U missed measured ones by 0.5 eV on average, and was about as often too wide as too narrow.", "r²SCAN+U can choose the wrong magnetic order, or give one to a crystal that really has none."], "caution": "Some of these results are doubtful; see the notes after them.", "values": {"formation_energy_eV_per_atom": -1.455, "energy_above_hull_meV_per_atom": 13, "band_gap_eV": 2.38, "gap_is_direct": false, "least_direct_gap_eV": 2.48, "density_g_per_cm3": 2.66, "volume_Å3_per_atom": 20.02, "magnetic_order": "ferromagnetic", "kind_of_order_is_decided_in_this_method": true, "net_moment_μB_per_formula_unit": 4.0, "dimensions_of_bonding": 3, "is_polar": false, "nearest_neighbours_Å": {"Co–O": 1.77, "K–O": 2.68}, "neighbours": {"K": "5 O at 2.68 to 2.84 Å", "Co": "3 O at 1.77 Å [CoO₃ trigonal plane]", "O": "1 Co at 1.77 Å and 5 K at 2.68 to 2.84 Å"}, "shortest_distances_of_other_pairs_Å": {"K–Co": 3.18, "K–K": 3.67}, "lowest_mixture_of_other_formulas": [{"formula": "K8Co3O8", "space_group": "C2/m", "share_of_atoms": 0.679, "formation_energy_eV_per_atom": -1.421, "structure_is_from": "Alexandria"}, {"formula": "K4CoO4", "space_group": "P-1", "share_of_atoms": 0.321, "formation_energy_eV_per_atom": -1.454, "structure_is_by_analogy": true}], "energy_above_that_mixture_meV_per_atom": -24}, "structure": {"cell": {"a": 7.679, "c": 5.488}, "sites": [["K", "6h", 0.3642, 0.0953, 0.25], ["Co", "2c", "1/3", "2/3", 0.25], ["O", "6h", 0.1189, 0.696, 0.25]], "relaxed_in": "r²SCAN+U (U = 2.3 eV on Co)", "before_relaxation": {"source": "a calculated one, made by putting other elements into a structure from the Materials Project or the Crystallography Open Database and relaxing it with the learned potential PET-OMat", "space_group": "P6_3/m", "cell": {"a": 7.808, "c": 5.537}, "sites": [["K", "6h", 0.364, 0.0943, 0.25], ["Co", "2c", "1/3", "2/3", 0.25], ["O", "6h", 0.1236, 0.6982, 0.25]]}}, "notes_on_the_results": {"notes": ["The crystal lies 13 meV per atom above another structure of this formula, one built by analogy with a form of K₃MnO₃, in space group C2/m. That structure has a formation energy of −1.468 eV per atom and 17.5 Å³ per atom, and is listed with 28 atoms in its primitive cell. On its own mesh of k-points, that structure's gap is 2.2 eV in r²SCAN+U (a full calculation may find another magnetic order, and a gap that differs by about 1 eV).", "Occupations of the d shells' natural orbitals, out of 1 for each spin, with U = 2.3 eV on Co: Co, majority 1.00 × 2, 0.99 × 2, 0.96 and minority 0.92, 0.38 × 2, 0.23 × 2.", "The electrons with a U may settle in several states, and this is the lowest that a search found in this cell.", "The band gap runs from the top of the valence bands at Γ in the majority spin to the bottom of the conduction bands at a point near k = (0.33, 0.33, 0.33) in the other. The least direct gap within one spin lies at Γ. Here k is in the reciprocal axes of the conventional cell."]}, "run_times": {"relaxation_and_ground_state": ["The learned potential PET-OMat, first guess at the structure, which DFT may not use (14 atoms): 7 s on 4 vCPUs (Intel Xeon).", "r²SCAN+U single point, 11 runs (14 atoms): from 9 s (45 k-points, light settings) to 32 s (45 k-points, spin-polarised, light settings) on 4 vCPUs (Intel Xeon), summing to 3.4 min.", "r²SCAN+U single point, 6 runs (spin-polarised): from 8 s (14 atoms, 175 k-points) to 37 s (28 atoms, 126 k-points) on 16 vCPUs (Intel Xeon), summing to 1.8 min.", "r²SCAN+U search for the lowest filling of the orbitals, 2 runs (14 atoms, 12 k-points, spin-polarised, light settings): 12 to 13 s each on 4 vCPUs (Intel Xeon).", "r²SCAN+U relaxation (14 atoms, 36 k-points, spin-polarised, 5 steps): 9 s on 16 vCPUs (Intel Xeon).", "r²SCAN+U relaxation (14 atoms, 45 k-points, 6 steps): 17 s on 4 vCPUs (Intel Xeon).", "r²SCAN+U single point with band energies, 2 runs (14 atoms, 252 k-points, spin-polarised): 8 s (bands at 12 k-points) and 10 s (bands at 41 k-points) on 16 vCPUs (AMD EPYC).", "Together these used 52 vCPU-minutes."]}}